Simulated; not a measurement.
{"formula": "AgBiPdS3", "space_group": "P2_12_12_1", "property": "relaxed structure and formation energy", "method": {"name": "r²SCAN", "program": "dft", "known_error": "On compounds other than oxides and halides in our tests, it missed measured formation enthalpies by 0.06 eV per atom and volumes by 1.6% on average. Its competing phases and elements may have used any of our builds. Put on one zero, their energies agreed within 0.13 meV per atom in nine of ten, but about one magnetic run in fifty ended in another state."}, "notes": ["The values with spin–orbit coupling rest on a further run, with no atom moved. All the others leave it out. In our tests on four compounds of Pb, formation energies lay 0.12 eV per atom below measured enthalpies on average without the coupling, and 0.03 below with it.", "The hull is built from a list of measured and predicted phases of these elements, in the same method. Most of those were relaxed by a learned potential and then loosely by DFT, which in a few left the potential's cell as it was.", "In our tests the cohesive energies of 22 transition metals missed by 0.4 eV per atom on average, and a compound carries its elements' errors in proportion.", "Without spin–orbit coupling, which lowers free atoms of Tl, Pb, Bi and Po, the cohesive energy is too high.", "A label such as S1 counts that element's sites, in the structure's order.", "Our list of phases has no other structure of this formula, so none was compared.", "r²SCAN puts Cu's and Ag's filled d levels too high, so such a compound's gap is typically 0.6 to 1.1 eV too narrow, and can close."], "caution": "Some of these results are doubtful; see the notes after them.", "values": {"formation_energy_eV_per_atom": -0.356, "energy_above_hull_meV_per_atom": 13, "cohesive_energy_eV_per_atom": 3.38, "band_gap_eV": 0.86, "gap_is_direct": false, "least_direct_gap_eV": 0.91, "density_g_per_cm3": 6.52, "volume_Å3_per_atom": 22.05, "magnetic_order": "none", "formation_energy_with_spin_orbit_eV_per_atom": -0.313, "band_gap_with_spin_orbit_eV": 0.79, "least_direct_gap_with_spin_orbit_eV": 0.81, "dimensions_of_bonding": 3, "is_polar": false, "nearest_neighbours_Å": {"Pd–S": 2.33, "Ag–S": 2.5, "Bi–S": 2.61}, "neighbours": {"Ag": "4 S at 2.50 to 2.62 Å and 2 Ag at 3.19 Å [AgS₄, with angles of 96 to 129°]", "Bi": "4 S (2 at 2.61, 1 at 2.71 and 1 at 2.99 Å) and 1 Pd at 3.30 Å [BiS₄, all to one side, with angles of 74 to 157°; 2 more S at 3.56 to 3.59 Å]", "Pd": "4 S (1 at 2.33, 1 at 2.35 and 2 at 2.38 Å) and 1 Bi at 3.30 Å [PdS₄ square]", "S1": "1 Pd at 2.38 Å, 2 Bi at 2.61 and 2.99 Å and 1 Ag at 2.62 Å", "S2": "2 Pd at 2.35 and 2.38 Å, 1 Ag at 2.58 Å and 1 Bi at 2.71 Å", "S3": "1 Pd at 2.33 Å, 2 Ag at 2.50 and 2.51 Å and 1 Bi at 2.61 Å"}, "shortest_distances_of_other_pairs_Å": {"Ag–Pd": 3.92}, "lowest_mixture_of_other_formulas": [{"formula": "AgBiS2", "space_group": "P3_121", "share_of_atoms": 0.667, "formation_energy_eV_per_atom": -0.32, "structure_is_from": "our own calculations"}, {"formula": "PdS", "space_group": "P4_2/m", "share_of_atoms": 0.333, "formation_energy_eV_per_atom": -0.467, "structure_is_from": "the Materials Project"}], "energy_above_that_mixture_meV_per_atom": 13}, "structure": {"cell": {"a": 4.748, "b": 8.085, "c": 13.788}, "sites": [["Ag", "4a", 0.0416, 0.1647, 0.441], ["Bi", "4a", 0.0518, 0.1586, 0.1237], ["Pd", "4a", 0.0114, 0.6017, 0.7452], ["S", "4a", 0.1827, 0.1114, 0.9138], ["S", "4a", 0.2346, 0.3475, 0.7131], ["S", "4a", 0.1868, 0.5794, 0.9023]], "relaxed_in": "r²SCAN", "before_relaxation": {"source": "a calculated one from the Open Quantum Materials Database", "space_group": "P2_12_12_1", "cell": {"a": 5.029, "b": 8.088, "c": 13.559}, "sites": [["Ag", "4a", 0.0334, 0.107, 0.4421], ["Bi", "4a", 0.0443, 0.1295, 0.1286], ["Pd", "4a", 0.0147, 0.6319, 0.7469], ["S", "4a", 0.1853, 0.1452, 0.9122], ["S", "4a", 0.2241, 0.3775, 0.7112], ["S", "4a", 0.225, 0.6241, 0.9013]]}}, "notes_on_the_results": {"notes": ["DFT reaches this structure both by itself and after a learned potential has taken the relaxation's first steps. No distortion of lower symmetry was looked for, except any that an order of spins or orbitals brings, so the crystal may be unstable against one.", "The crystal's relaxation moved far from the starting structure.", "Through its 4 S, Ag shares corners with 2 Ag (Ag–S–Ag 79°), 5 Bi and 5 Pd. Through its 4 S, Bi shares edges with 2 Pd, and corners with 5 Ag, 2 Bi (Bi–S–Bi 104°) and 1 Pd. Through its 4 S, Pd shares edges with 2 Bi, and corners with 5 Ag, 1 Bi and 2 Pd (Pd–S–Pd 118°).", "The formation energy is relative to fcc Ag, rhombohedral Bi, fcc Pd (ferromagnetic in r²SCAN, unlike the real metal; the moments lower that metal by about 10 meV per Pd atom) and orthorhombic S₈.", "No moments survive from a start with parallel spins.", "The band gap is indirect, from a point near k = (0.19, 0, 0) to a point near k = (0.33, 0, 0). At their nearest, the two edges' k-points lie 0.19 Å⁻¹ apart. The least direct gap lies at a point near k = (0.27, 0, 0). Here k is in the reciprocal axes of the conventional cell.", "Spin–orbit coupling changes the gap by at most a third, and on average narrows the direct gaps by under a third of the least one, so the bands are taken not to be inverted by it. Its band edges weren't searched for again with spin–orbit coupling, so its gap with that may be too wide."]}, "run_times": {"relaxation_and_ground_state": ["The learned potential PET-MAD, first guess at the structure, which DFT may not use (24 atoms): 13 s on 4 vCPUs (AMD EPYC).", "r²SCAN single point, 3 runs (24 atoms): from 30 s (30 k-points) to 63 s (24 k-points, spin-polarised) on 4 vCPUs (AMD EPYC), summing to 2.4 min.", "r²SCAN single point, 3 runs (24 atoms): from 17 s (72 k-points) to 22 s (96 k-points) on 16 vCPUs (AMD EPYC), summing to 60 s.", "r²SCAN relaxation, 2 runs (24 atoms): 34 s (40 k-points, 7 steps) and 34 s (24 k-points, 12 steps) on 16 vCPUs (AMD EPYC).", "r²SCAN single point with band energies, 3 runs (24 atoms, 48 k-points): from 18 s (bands at 7 k-points) to 38 s (bands at 80 k-points) on 16 vCPUs (AMD EPYC), summing to 79 s.", "r²SCAN+SOC single point with band energies (24 atoms, 30 k-points, bands at 15 k-points): 43 s on 16 vCPUs (AMD EPYC).", "Together these used 77 vCPU-minutes."]}}